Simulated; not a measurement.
{"series": "Reduction of M(IV) with 1 × chloride, at a net charge of +1, to M(III), with a proton for each electron", "what_changes": "the element M", "about": "These values are gathered from the members' own records, and the series may have further members that aren't given here. A pair of members is compared in the methods that have both. The methods disagree on it if two put it in opposite orders, each by more than any stated margin, and it's otherwise too close to tell if one is within that margin. Signs are counted likewise. A percentage is null where the mean size is within the margin. Agreement between methods doesn't show that they're right.", "quantities": [{"quantity": "standard potential against the hydrogen electrode, in V, with 12 outer waters", "methods_and_checks": ["Single points in def2-TZVPD and SMD water, with any CCSD(T) in a local approximation (DLPNO) and near its basis limit, on B3LYP-D4's structures and vibrations of the lowest forms that a learned potential proposed, at 25 °C. Any CCSD(T) has ωB97M-V's outer waters. All methods share their arrangements, which scatter by about 6 kJ/mol a solute, so small differences between members may be chance. Against 76 potentials that were measured, or follow from measured constants, ωB97M-V's values with 12 outer waters were 0.20 V off on average (34% of their mean size), with a mean error of +0.12. The other methods' average misses were: PBE0-D3(BJ) 0.19, r²SCAN-D4 0.31, CCSD(T) 0.08 (on 12). Between like-charged cases that differ only in the ion or the ligand, the 104 changes were off by 35% of their measured mean size, and 96% of the 83 of 0.2 V or more had the right sign. Within one oxidation state, the 46 changes were off by 14% of their measured mean size, and 100% of the 35 of 0.2 V or more had the right sign. The check of ωB97M-V, whose marks were 0.3 V, 50% and 85%, was passed."], "members": [{"member": "Ti", "note": "[TiOCl(H₂O)₄]⁺ + H⁺ + e⁻ ⇌ [TiCl(OH)(H₂O)₄]⁺.", "ωB97M-V": 0.23, "PBE0-D3(BJ)": 0.0, "r²SCAN-D4": -0.47}, {"member": "V", "note": "[VOCl(H₂O)₄]⁺ + H⁺ + e⁻ ⇌ [VCl(OH)(H₂O)₄]⁺.", "ωB97M-V": 0.79, "PBE0-D3(BJ)": 0.7, "r²SCAN-D4": 0.25}], "agreement": {"margin": 0.05, "all methods": {"on_each_member's_sign": {"agree": 1, "disagree": 1}, "on_each_pair's_order": {"agree": 1, "disagree": 0}}, "PBE0-D3(BJ) against ωB97M-V": {"on_each_member's_sign": {"agree": 1, "disagree": 0, "too_close_to_tell": 1}, "on_each_pair's_order": {"agree": 1, "disagree": 0}, "mean_difference": -0.16, "mean_absolute_difference_as_percent_of_the_mean_size": 31.4, "mean_absolute_difference_in_changes_between_members_as_percent_of_their_mean_size": 25.0}, "r²SCAN-D4 against ωB97M-V": {"on_each_member's_sign": {"agree": 1, "disagree": 1}, "on_each_pair's_order": {"agree": 1, "disagree": 0}, "mean_difference": -0.62, "mean_absolute_difference_as_percent_of_the_mean_size": 121.6, "mean_absolute_difference_in_changes_between_members_as_percent_of_their_mean_size": 28.6}}}, {"quantity": "standard potential against the hydrogen electrode, in V, with no outer waters", "methods_and_checks": ["Single points in def2-TZVPD and SMD water, with any CCSD(T) in a local approximation (DLPNO) and near its basis limit, on B3LYP-D4's structures and vibrations of the lowest forms that a learned potential proposed, at 25 °C. Each species' form was chosen by ωB97M-V, allowing for outer waters, and so needn't be its lowest without them, or in another method. Against 76 potentials that were measured, or follow from measured constants, ωB97M-V's values with no outer waters were 0.47 V off on average (83% of their mean size), with a mean error of +0.43. The other methods' average misses were: PBE0-D3(BJ) 0.36, r²SCAN-D4 0.27, LC-ωPBE-D3(BJ) 0.44, CCSD(T) 0.29 (on 12). Between like-charged cases that differ only in the ion or the ligand, the 104 changes were off by 29% of their measured mean size, and 99% of the 83 of 0.2 V or more had the right sign. Within one oxidation state, the 46 changes were off by 18% of their measured mean size, and 100% of the 35 of 0.2 V or more had the right sign. The check of ωB97M-V, whose marks were 0.3 V, 50% and 85%, was missed."], "members": [{"member": "Ti", "note": "[TiOCl(H₂O)₄]⁺ + H⁺ + e⁻ ⇌ [TiCl(OH)(H₂O)₄]⁺.", "ωB97M-V": 0.32, "PBE0-D3(BJ)": 0.2, "r²SCAN-D4": -0.26, "LC-ωPBE-D3(BJ)": 0.36}, {"member": "V", "note": "[VOCl(H₂O)₄]⁺ + H⁺ + e⁻ ⇌ [VCl(OH)(H₂O)₄]⁺.", "ωB97M-V": 0.58, "PBE0-D3(BJ)": 0.49, "r²SCAN-D4": 0.06, "LC-ωPBE-D3(BJ)": 0.54}], "agreement": {"margin": 0.05, "all methods": {"on_each_member's_sign": {"agree": 1, "disagree": 1}, "on_each_pair's_order": {"agree": 1, "disagree": 0}}, "PBE0-D3(BJ) against ωB97M-V": {"on_each_member's_sign": {"agree": 2, "disagree": 0}, "on_each_pair's_order": {"agree": 1, "disagree": 0}, "mean_difference": -0.105, "mean_absolute_difference_as_percent_of_the_mean_size": 23.3, "mean_absolute_difference_in_changes_between_members_as_percent_of_their_mean_size": 11.5}, "r²SCAN-D4 against ωB97M-V": {"on_each_member's_sign": {"agree": 1, "disagree": 1}, "on_each_pair's_order": {"agree": 1, "disagree": 0}, "mean_difference": -0.55, "mean_absolute_difference_as_percent_of_the_mean_size": 122.2, "mean_absolute_difference_in_changes_between_members_as_percent_of_their_mean_size": 23.1}, "LC-ωPBE-D3(BJ) against ωB97M-V": {"on_each_member's_sign": {"agree": 2, "disagree": 0}, "on_each_pair's_order": {"agree": 1, "disagree": 0}, "mean_difference": 0.0, "mean_absolute_difference_as_percent_of_the_mean_size": 8.9, "mean_absolute_difference_in_changes_between_members_as_percent_of_their_mean_size": 30.8}}}]}